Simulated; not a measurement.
{"formula": "Nb0.75Mo0.25", "space_group": "Im-3m", "property": "random alloy", "of": {"alloy": "Nb1-xMox", "x": 0.25}, "method": {"name": "r²SCAN on a special quasirandom cell of 60 atoms, at 0 K and without the entropy of mixing", "program": "The DFT code, and icet 4.0 for the arrangement", "known_error": "In our tests on six alloys of two metals, the mixing energy missed the measured or fitted one by 17 meV per atom on average, and by 48 in Cu–Au."}, "notes": ["Neither end member was found to have moments, and the cell was calculated without spin.", "The distances are means over each shared site's 8 nearest atoms.", "The formation energy is relative to bcc Mo and bcc Nb."], "structure": {"cell": {"a": 3.26}, "sites": [[{"Nb": 0.75, "Mo": 0.25}, "2a", 0, 0, 0]], "relaxed_in": "r²SCAN", "starting_structure": "one between the relaxed Nb and Mo, both begun in the structure of Nb, which is a measured one from the Crystallography Open Database"}, "values": {"mixing_energy_meV_per_atom": -50.5, "interaction_parameter_eV_per_shared_site": -0.269, "formation_energy_eV_per_atom": -0.051, "density_g_per_cm3": 8.98, "volume_Å3_per_atom": 17.32, "volume_above_vegards_law_percent": -0.4, "mean_nearest_neighbour_distances_Å": {"Nb–Nb": 2.84, "Nb–Mo": 2.8, "Mo–Mo": 2.78}}, "ground_state": {"method": "r²SCAN", "program": "dft", "energy_above_hull_meV_per_atom": 25}, "notes_on_the_results": {"notes": ["Among measured and predicted phases the hull is of Nb2Mo (I4/mmm) and Nb in its lowest form, and lies 76 meV per atom below the end members in this structure, from which the mixing energy is taken.", "The mixing energy takes the end members on their usual meshes, and would be −50.4 meV per atom with them on the cell's own k-points. In our tests on small cells of metals, the k-points left errors of up to 4 meV per atom in the mixing energy.", "The structure is the supercell's average, in Nb's symmetry, and the atoms lie up to 0.09 Å from its sites. A learned potential took the relaxation's first steps, and DFT finished it.", "Another structure of this formula, one built by analogy with a form of V₃Mo, in space group Fm-3m, lies 4 meV per atom below the crystal, which counts as a tie, and has nearly the same volume."]}, "run_times": {"this_property": ["r²SCAN single point, 12 runs: from 1 s (1 atom, 8×8×8 k-mesh, spin-polarised) to 19 s (1 atom, 6,000 k-points) on 4 vCPUs, summing to 65 s.", "r²SCAN single point (60 atoms, 100 k-points): 6.9 min on 16 vCPUs (AMD EPYC).", "r²SCAN relaxation, 4 runs (1 atom): from 5 s (17×17×17 k-mesh, 5 steps) to 9 s (23×23×23 k-mesh, 4 steps) on 4 vCPUs (AMD EPYC), summing to 27 s.", "r²SCAN relaxation (60 atoms, 48 k-points, 7 steps): 23 min on 16 vCPUs (AMD EPYC).", "r²SCAN single point with band energies, 2 runs (1 atom, 14×14×14 k-mesh): 2 s (bands at 413 k-points) and 3 s (bands at 376 k-points) on 4 vCPUs (Intel Xeon).", "The learned potential PET-MAD, first guess at the structure, which DFT may not use (1 atom): 14 s on 4 vCPUs (Intel Xeon).", "The learned potential PET-MAD, relaxations of the shaken end members, with the choice of their supercell (60 atoms): 52 s on 4 vCPUs (Intel Xeon).", "icet and the learned potential PET-MAD, search for a special quasirandom structure, and its relaxation to start DFT from (60 atoms): 25 s on 4 vCPUs (Intel Xeon).", "Together these used 8.3 vCPU-hours.", "Its runs, timed or not, include those on its pure end members."]}}